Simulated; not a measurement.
{"property": "hyperfine couplings of a paramagnetic defect, as ESR and ENDOR would see them", "host": "4H-SiC", "formula": "SiC", "defect": "Si on a site of C next to a vacancy of C", "symbol": "Si_C–v_C", "charge": -1, "spin_S": "1/2", "lies_on": "the quasi-cubic site of C and the quasi-cubic site of C", "method": "Every coupling is calculated by DFT, and not measured, in the plane-wave PAW program VASP 6.6.1 (a patched build), with the tensors as in Szász, Hornos, Marsman and Gali (Phys. Rev. B 88, 075202). Each is under its method's name: the screened hybrid HSE06; DD-PBE0, an unscreened hybrid with a share of 1/ε∞ = 0.151 of exact exchange (with ε∞ from r²SCAN in our DFT code); the meta-GGA r²SCAN; or the GGA PBEsol. With less exact exchange a trapped carrier tends to spread further. The cell has 160 sites, on r²SCAN's lattice from our DFT code, with the Γ point alone, a cutoff of 400 eV and the PAW files C and Si_GW. The starting structure and the spin came from an earlier search over sites, shapes and spins, in r²SCAN and HSE06 in our DFT code. HSE06 relaxed it at that spin, aiming at forces under 0.05 eV/Å. Each method was then made self-consistent at that one structure and spin, from HSE06's orbitals. To show the one k-point's error, which is probably smaller in the hybrids, PBEsol was also run on a 2×2×2 Monkhorst–Pack mesh. The contact term includes VASP's perturbative term for the core's polarisation at C, which VASP finds with a GGA's potential in every method. It leaves out the frozen core's polarisation at Si. The calculation is scalar-relativistic, with no spin–orbit coupling, and so has no g shift and no orbital term. It has no vibrations either. Nuclear spins, moments and abundances are from EasySpin's table, after Stone (IAEA INDC(NDS)-0658 and 0650).", "lab_check": "For nuclei other than transition-metal guests' own, the method passed its check against 73 measured couplings of 45 centres: HSE06's median error in a coupling's size was 7%, with 65 within 30%. DD-PBE0's was 7%, r²SCAN's 10% and PBEsol's 19%. HSE06's median error in 16 measured quadrupole couplings' sizes was 8%, and 58 of 71 centres had the point group of their source's model. Signs weren't checked, and many of the measured values were read from abstracts or from others' tables. Another 8 measured centres have no finished calculation.", "known_error": "In tests in HSE06 on a few centres, the largest coupling of the atom with the most spin changed by up to 7% in a cell twice as large (5 centres, in SiC, AlN, Si₃N₄ and HfO₂), by up to 3% with a higher cutoff and finer grids (9 centres), and by under 1% when relaxed further (10). In the first two of those tests, weaker couplings changed by up to 11% and 6%. All of those were at the Γ point. For five more centres in smaller cells of InGaZnO₄, In₂O₃ and ZnO, three of them at a mean-value point, the higher cutoff and finer grids changed none by over 4%. In narrower gaps the spin reaches further, and the errors are larger: for Se⁺ in Si, in PBEsol, 512 sites on a mesh changed the nearest Si's coupling by about 20%, and a weaker one by over a factor of two. Each PAW file was tested on a few small radicals or free ions, against all-electron X2C in PySCF in the same functional, with the coupling's operator by our own code. Each isotope below has VASP's error in a for the worst test with s-like spin, and for the worst with pure p or d spin, whose a comes from polarisation alone, where there was such a test. Those errors are percentages of the all-electron HSE06 value, and a positive one lies on the side away from zero. With p or d spin, much of r²SCAN's and PBEsol's difference from HSE06 in a is this error in the core's treatment, so b and the atoms' spins compare the functionals more fairly. The field gradients weren't tested in that way. Quadrupole couplings of B, Zn, Ga, Ge and In may be somewhat off. Searching 61 defects again, with three times the random moves, found a lower state at 7 of their 183 stable charges (4%).", "definitions": "Couplings are for H = S·A·I, with the state's whole spin S, and include the sign of the isotope's magnetic moment. The isotropic part a is the contact term. The axial part b is half of the dipolar principal value of largest size, so an axial tensor has a + 2b along its axis and a − b across it. At g = 2, 28.0 MHz splits a line by 1 mT. Vzz is the electric field gradient's principal value of largest size, and η is |Vxx − Vyy|/|Vzz|. In the methods other than HSE06, b and Vzz are from the principal values whose axes lie nearest to HSE06's. An atom's spin is the net spin, in electrons, of all the space that is nearer to it than to any other atom, so a vacancy's is shared among its neighbours. The parts by angular momentum are those within its PAW sphere, which misses much of a diffuse orbital and can take in some of a neighbour's. Places are in Å from the defect's middle. They and the axes are in the Cartesian frame of the primitive cell below. A small v is a vacancy.", "structure_in_HSE06": {"in_words": "One Si lies on a 4-fold site of C, with 4 Si at 2.17 to 2.22 Å. A 4-fold site of C is empty, 2.81 Å from the Si. Of the host's other atoms, these have drawn together: Si–Si from 3.08 to 2.38 Å. A host's atom between the sites, with an empty site beside it, has sometimes just swung aside, with its bonds whole.", "atoms_as_element_x_y_z_spin": ["Si 0.69 1.22 0.00 0.00", "Si -1.10 0.18 0.75 0.08", "Si -2.23 -1.92 0.68 0.06", "Si -0.61 -1.26 -1.83 0.19", "Si 0.84 -2.08 0.54 0.25", "Si 2.58 0.42 0.70 0.00", "Si 0.85 1.42 -2.15 0.00", "Si 0.80 3.33 0.70 0.00"]}, "spin_on_all_atoms_by_element": {"HSE06": {"C": 0.28, "Si": 0.72}, "DD-PBE0": {"C": 0.28, "Si": 0.71}, "r²SCAN": {"C": 0.28, "Si": 0.72}, "PBEsol": {"C": 0.3, "Si": 0.69}, "PBEsol on the mesh": {"C": 0.3, "Si": 0.69}}, "isotopes": {"²⁹Si": {"I": "1/2", "γ/2π_MHz/T": -8.465, "natural_abundance_percent": 4.6832, "tests_on_radicals": {"with s-like spin": {"all_electron_a_in_HSE06_MHz": -416, "VASP's_error_percent": {"HSE06": 1, "r²SCAN": -5, "PBEsol": 2}}, "with pure p spin": {"all_electron_a_in_HSE06_MHz": -145, "VASP's_error_percent": {"HSE06": 3, "r²SCAN": -15, "PBEsol": 8}}, "VASP's_error_in_b_in_HSE06_percent": -1}}, "¹³C": {"I": "1/2", "γ/2π_MHz/T": 10.708, "natural_abundance_percent": 1.07, "tests_on_radicals": {"with s-like spin": {"all_electron_a_in_HSE06_MHz": 288, "VASP's_error_percent": {"HSE06": 1, "r²SCAN": 9, "PBEsol": 5}}, "with pure p spin": {"all_electron_a_in_HSE06_MHz": 83.2, "VASP's_error_percent": {"HSE06": 5, "r²SCAN": 40, "PBEsol": 19}}, "VASP's_error_in_b_in_HSE06_percent": 3}}}, "about_the_shells": "No symmetry was imposed on the runs. The approximate point group has those of the crystal's operations that keep the nearby atoms within 0.07 Å (0.2 Å in a flexible network, if its bonds match), and the main spins and their couplings within 15%, in HSE06 or on a mesh if one was run. Spins and tensors are averaged over it, since the supercell and its k-point often have less symmetry than the defect. Where they split like nuclei by more than that, the group found is too low. A shell is the nuclei of one element that lie about as far from the defect's middle and whose principal values match within about 5% of the largest, by symmetry or by chance. Its values are their mean, and its place, neighbours and axis are those of one of them. Only the defect's own atoms, those with the most spin and the most strongly coupled are given, and none that lies nearly as close to the defect's image in the next cell. The values are for one frozen structure, whose spin can be gathered on fewer atoms than ESR finds. A real centre that hops or tunnels between like distortions shows their average, and one on another of the host's sites may differ.", "approximate_point_group": "C1", "shells": [{"nucleus": "²⁹Si", "count": 1, "role": "the defect's own", "place_Å": "0.69 1.22 0.00", "from_the_nearest_atom_with_the_most_spin_Å": 3.35, "neighbours": "4 Si at 2.17 to 2.22 Å", "spin_on_each_atom": {"HSE06": 0.005, "DD-PBE0": 0.005, "r²SCAN": 0.004, "PBEsol": 0.006, "PBEsol on the mesh": 0.006}, "spin_in_its_sphere_in_HSE06": {"p": -0.003, "d": 0.001}, "isotropic_a_MHz": {"HSE06": 4.0, "DD-PBE0": 3.79, "r²SCAN": 2.08, "PBEsol": 3.46, "PBEsol on the mesh": 4.2}, "axial_b_MHz": {"HSE06": 0.5, "DD-PBE0": 0.48, "r²SCAN": 0.46, "PBEsol": 0.42, "PBEsol on the mesh": 0.47}, "principal_values_in_HSE06_MHz": [5.01, 3.56, 3.44], "axis_of_b_in_HSE06": "0.80 0.40 -0.45"}, {"nucleus": "²⁹Si", "count": 1, "role": "the one with the most spin in HSE06", "place_Å": "0.84 -2.08 0.54", "neighbours": "3 C at 1.90 to 1.97 Å", "spin_on_each_atom": {"HSE06": 0.253, "DD-PBE0": 0.247, "r²SCAN": 0.255, "PBEsol": 0.228, "PBEsol on the mesh": 0.209}, "spin_in_its_sphere_in_HSE06": {"s": 0.043, "p": 0.086, "d": 0.002}, "isotropic_a_MHz": {"HSE06": -391, "DD-PBE0": -372, "r²SCAN": -405, "PBEsol": -329, "PBEsol on the mesh": -311}, "axial_b_MHz": {"HSE06": -29.9, "DD-PBE0": -29.0, "r²SCAN": -30.3, "PBEsol": -26.1, "PBEsol on the mesh": -23.0}, "principal_values_in_HSE06_MHz": [-451, -364, -358], "axis_of_b_in_HSE06": "0.82 -0.55 0.16"}, {"nucleus": "²⁹Si", "count": 1, "place_Å": "-0.61 -1.26 -1.83", "from_the_nearest_atom_with_the_most_spin_Å": 2.89, "neighbours": "3 C at 1.90 to 1.96 Å", "spin_on_each_atom": {"HSE06": 0.193, "DD-PBE0": 0.185, "r²SCAN": 0.19, "PBEsol": 0.161, "PBEsol on the mesh": 0.188}, "spin_in_its_sphere_in_HSE06": {"s": 0.033, "p": 0.06, "d": 0.003}, "isotropic_a_MHz": {"HSE06": -302, "DD-PBE0": -283, "r²SCAN": -304, "PBEsol": -240, "PBEsol on the mesh": -276}, "axial_b_MHz": {"HSE06": -22.0, "DD-PBE0": -20.6, "r²SCAN": -21.7, "PBEsol": -16.6, "PBEsol on the mesh": -20.2}, "principal_values_in_HSE06_MHz": [-346, -284, -276], "axis_of_b_in_HSE06": "-0.19 0.13 0.97"}, {"nucleus": "¹³C", "count": 2, "place_Å": "-2.21 -0.35 -2.51", "from_the_nearest_atom_with_the_most_spin_Å": 4.64, "neighbours": "4 Si at 1.87 to 1.96 Å", "spin_on_each_atom": {"HSE06": 0.062, "DD-PBE0": 0.061, "r²SCAN": 0.061, "PBEsol": 0.057, "PBEsol on the mesh": 0.06}, "spin_in_its_sphere_in_HSE06": {"s": 0.008, "p": 0.025}, "isotropic_a_MHz": {"HSE06": 55.2, "DD-PBE0": 53.2, "r²SCAN": 59.8, "PBEsol": 48.0, "PBEsol on the mesh": 47.4}, "core's_part_of_a_in_HSE06_MHz": -3.79, "axial_b_MHz": {"HSE06": 4.66, "DD-PBE0": 4.54, "r²SCAN": 4.67, "PBEsol": 4.09, "PBEsol on the mesh": 4.51}, "principal_values_in_HSE06_MHz": [64.5, 50.9, 50.3], "axis_of_b_in_HSE06": "0.68 -0.39 0.62"}, {"nucleus": "²⁹Si", "count": 1, "place_Å": "-2.22 -0.34 -4.41", "from_the_nearest_atom_with_the_most_spin_Å": 6.07, "neighbours": "4 C at 1.89 to 1.90 Å", "spin_on_each_atom": {"HSE06": 0.021, "DD-PBE0": 0.021, "r²SCAN": 0.021, "PBEsol": 0.021, "PBEsol on the mesh": 0.021}, "spin_in_its_sphere_in_HSE06": {"s": 0.003, "p": 0.007, "d": 0.002}, "isotropic_a_MHz": {"PBEsol": -17.4, "PBEsol on the mesh": -24.7}, "axial_b_MHz": {"HSE06": -2.95, "DD-PBE0": -2.95, "r²SCAN": -3.19, "PBEsol": -2.85, "PBEsol on the mesh": -2.79}, "principal_values_in_HSE06_MHz": [-29.1, -20.3, -20.2], "axis_of_b_in_HSE06": "-0.31 0.23 0.92"}, {"nucleus": "²⁹Si", "count": 1, "place_Å": "-0.70 -1.24 3.18", "from_the_nearest_atom_with_the_most_spin_Å": 3.17, "neighbours": "4 C at 1.87 to 1.89 Å", "spin_on_each_atom": {"HSE06": 0.005, "DD-PBE0": 0.005, "r²SCAN": 0.004, "PBEsol": 0.006, "PBEsol on the mesh": 0.006}, "spin_in_its_sphere_in_HSE06": {"s": 0.002, "p": 0.001}, "isotropic_a_MHz": {"HSE06": -17.4, "DD-PBE0": -16.6, "r²SCAN": -18.1, "PBEsol": -13.7, "PBEsol on the mesh": -15.0}, "axial_b_MHz": {"HSE06": -0.43, "DD-PBE0": -0.42, "r²SCAN": -0.41, "PBEsol": -0.41, "PBEsol on the mesh": -0.41}, "principal_values_in_HSE06_MHz": [-18.3, -17.3, -16.6]}, {"nucleus": "¹³C", "count": 1, "place_Å": "-2.33 1.44 0.00", "from_the_nearest_atom_with_the_most_spin_Å": 4.77, "neighbours": "4 Si at 1.86 to 1.92 Å", "spin_on_each_atom": {"HSE06": 0.026, "DD-PBE0": 0.026, "r²SCAN": 0.028, "PBEsol": 0.028, "PBEsol on the mesh": 0.022}, "spin_in_its_sphere_in_HSE06": {"s": 0.002, "p": 0.015}, "isotropic_a_MHz": {"HSE06": 11.9, "DD-PBE0": 11.2, "r²SCAN": 15.0, "PBEsol": 9.69, "PBEsol on the mesh": 11.4}, "core's_part_of_a_in_HSE06_MHz": -3.02, "axial_b_MHz": {"HSE06": 3.0, "DD-PBE0": 3.06, "r²SCAN": 3.25, "PBEsol": 3.17, "PBEsol on the mesh": 2.24}, "principal_values_in_HSE06_MHz": [17.9, 9.05, 8.67], "axis_of_b_in_HSE06": "0.72 -0.66 0.20"}, {"nucleus": "¹³C", "count": 1, "place_Å": "-3.84 -1.20 -0.01", "from_the_nearest_atom_with_the_most_spin_Å": 4.79, "neighbours": "4 Si at 1.86 to 1.90 Å", "spin_on_each_atom": {"HSE06": 0.018, "DD-PBE0": 0.018, "r²SCAN": 0.019, "PBEsol": 0.02, "PBEsol on the mesh": 0.017}, "spin_in_its_sphere_in_HSE06": {"s": 0.002, "p": 0.009}, "isotropic_a_MHz": {"r²SCAN": 14.3, "PBEsol": 11.7, "PBEsol on the mesh": 8.58}, "core's_part_of_a_in_HSE06_MHz": -1.67, "axial_b_MHz": {"HSE06": 1.88, "DD-PBE0": 1.91, "r²SCAN": 2.01, "PBEsol": 1.99, "PBEsol on the mesh": 1.71}, "principal_values_in_HSE06_MHz": [15.9, 10.4, 10.2], "axis_of_b_in_HSE06": "0.92 -0.30 0.26"}], "agreement_between_methods": {"about": "Each is against HSE06. The overlap is 1 − Σ|s − s′|/Σ(|s| + |s′|) over all atoms, and is 1 where their spins are the same. The counts and the mean are over the shells above that have a principal value of 5 MHz or more in HSE06, and the mean is of the changes' sizes, in the principal value whose axis lies nearest to that of HSE06's largest.", "DD-PBE0": {"overlap_of_the_atoms'_spins": 0.98, "shells_with_the_same_sign_of_a": "8 of 8", "same_strongest_shell": true, "mean_change_in_the_largest_principal_value_percent": 4}, "r²SCAN": {"overlap_of_the_atoms'_spins": 0.98, "shells_with_the_same_sign_of_a": "8 of 8", "same_strongest_shell": true, "mean_change_in_the_largest_principal_value_percent": 12}, "PBEsol": {"overlap_of_the_atoms'_spins": 0.92, "shells_with_the_same_sign_of_a": "8 of 8", "same_strongest_shell": true, "mean_change_in_the_largest_principal_value_percent": 15}}, "host_crystal": {"space_group": "P6_3mc", "primitive_cell_Å": ["3.0779 0.0000 0.0000", "-1.5390 2.6655 0.0000", "0.0000 0.0000 10.0772"], "supercell_matrix": [[0, 4, 0], [2, -1, -1], [-5, -2, 0]], "nearest_image_Å": 12.3}, "run_times": ["a rough start in PBEsol or PBEsol+U, an HSE06 relaxation, and the couplings in HSE06 and then in the three other methods, and in PBEsol on a mesh, in VASP (159 atoms): 3,012 s on 16 vCPUs (AMD EPYC)."]}